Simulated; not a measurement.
{"formula": "Ag3BiF7", "space_group": "Cm", "property": "relaxed structure and formation energy", "method": {"name": "r²SCAN", "program": "dft", "known_error": "On oxides and halides in our tests, it missed measured formation enthalpies by 0.07 eV per atom and volumes by 1% on average. Its competing phases and elements may have used one too. Put on one zero, their energies agreed within 0.13 meV per atom in nine of ten, but about one magnetic run in fifty ended in another state."}, "notes": ["A learned potential took the relaxation's first steps, and DFT finished it. No distortion of lower symmetry was looked for, except any that an order of spins or orbitals brings, so the crystal may be unstable against one.", "The values with spin–orbit coupling rest on a further run, with no atom moved and the spins started along c. All the others leave it out. In our tests on four compounds of Pb, formation energies lay 0.12 eV per atom below measured enthalpies on average without the coupling, and 0.03 below with it.", "The hull is built from a list of measured and predicted phases of these elements, in the same method. Most of those were relaxed by a learned potential and then loosely by DFT, which in a few left the potential's cell as it was.", "In our tests the cohesive energies of 22 transition metals missed by 0.4 eV per atom on average, and a compound carries its elements' errors in proportion.", "Without spin–orbit coupling, which lowers free atoms of Tl, Pb, Bi and Po, the cohesive energy is too high.", "A label such as Ag1 counts that element's sites, in the structure's order.", "The formation energy is relative to fcc Ag, rhombohedral Bi and F₂ molecules.", "Our list of phases has no other structure of this formula, so none was compared.", "Its gap is called direct or indirect in the zone of the magnetic cell, which is twice as large as the crystal's primitive cell and folds its bands.", "r²SCAN can choose the wrong magnetic order, or give one to a crystal that really has none."], "caution": "Some of these results are doubtful; see the notes after them.", "values": {"formation_energy_eV_per_atom": -1.704, "energy_above_hull_meV_per_atom": 39, "cohesive_energy_eV_per_atom": 3.25, "band_gap_eV": 0.38, "gap_is_direct": false, "least_direct_gap_eV": 0.39, "density_g_per_cm3": 6.42, "volume_Å3_per_atom": 15.66, "magnetic_order": "antiferromagnetic", "kind_of_order_is_decided_in_this_method": false, "net_moment_μB_per_formula_unit": 0.0, "formation_energy_with_spin_orbit_eV_per_atom": -1.652, "band_gap_with_spin_orbit_eV": 0.34, "dimensions_of_bonding": 3, "is_polar": true, "nearest_neighbours_Å": {"Bi–F": 2.14, "Ag–F": 2.16}, "neighbours": {"Ag1": "7 F at 2.41 to 2.74 Å", "Ag2": "7 F at 2.16 to 2.75 Å", "Bi": "7 F at 2.14 to 2.58 Å", "F1 and F4": "1 Bi at 2.14 to 2.23 Å and 3 Ag (1 at 2.30 to 2.41 and 2 at 2.65 to 2.75 Å)", "F2": "3 Ag (2 at 2.16 and 1 at 2.74 Å, the nearest two 141° apart) and 1 Bi at 2.58 Å", "F3": "3 Ag (2 at 2.23 and 1 at 2.42 Å) and 1 Bi at 2.51 Å", "F5": "3 Ag (1 at 2.28, 1 at 2.45 and 1 at 2.49 Å) and 1 Bi at 2.33 Å"}, "shortest_distances_of_other_pairs_Å": {"Ag–Bi": 3.63, "Ag–Ag": 3.77}, "lowest_mixture_of_other_formulas": [{"formula": "Ag3F4", "space_group": "I-42d", "share_of_atoms": 0.557, "formation_energy_eV_per_atom": -1.241, "structure_is_by_analogy": true}, {"formula": "AgBi4F13", "space_group": "I-4", "share_of_atoms": 0.409, "formation_energy_eV_per_atom": -2.462, "structure_is_by_analogy": true}, {"formula": "AgF2", "space_group": "Pbca", "share_of_atoms": 0.034, "formation_energy_eV_per_atom": -1.328, "structure_is_from": "the Materials Project"}], "energy_above_that_mixture_meV_per_atom": 39}, "structure": {"cell": {"a": 7.962, "b": 7.844, "c": 6.838, "beta": 126.21}, "sites": [["Ag", "2a", 0, 0, 0], ["Ag", "4b", 0.0131, 0.2405, 0.5023], ["Bi", "2a", 0.5306, 0, 0.9719], ["F", "2a", 0.2182, 0, 0.8634], ["F", "2a", 0.5811, 0, 0.6328], ["F", "2a", 0.9181, 0, 0.2888], ["F", "4b", 0.0873, 0.2947, 0.2296], ["F", "4b", 0.4001, 0.2482, 0.7408]], "relaxed_in": "r²SCAN", "before_relaxation": {"source": "a calculated one from the Alexandria database", "space_group": "Cm", "cell": {"a": 8.36, "b": 7.849, "c": 6.851, "beta": 125.42}, "sites": [["Ag", "2a", 0, 0, 0], ["Ag", "4b", 0.0183, 0.2408, 0.5067], ["Bi", "2a", 0.5259, 0, 0.9766], ["F", "2a", 0.2241, 0, 0.8775], ["F", "2a", 0.6134, 0, 0.685], ["F", "2a", 0.8894, 0, 0.2718], ["F", "4b", 0.0863, 0.2809, 0.2319], ["F", "4b", 0.4029, 0.2439, 0.7373]]}}, "notes_on_the_results": {"notes": ["Through its 7 F, each Ag shares edges with 6 Ag and 3 Bi, and corners with 2 Ag and 1 Bi. Through its 7 F, Bi shares edges with 9 Ag, and corners with 3 Ag.", "The magnetic order is undecided, since the lowest states are too close to rank with confidence.", "The gap depends on the order: in r²SCAN and on the same k-points, another state, with a net moment of 1.0 μB per formula unit, has a gap that is 0.18 eV narrower.", "Spin–orbit coupling changes the gap by at most a third, and on average narrows the direct gaps by under a third of the least one, so the bands are taken not to be inverted by it.", "Without a U, the gap in r²SCAN of a compound with moments on an open d shell can be several times too narrow."]}, "run_times": {"relaxation_and_ground_state": ["The learned potential PET-MAD, first guess at the structure, which DFT may not use (11 atoms): 13 s on 4 vCPUs (AMD EPYC).", "r²SCAN single point, 4 runs (11 atoms): from 13 s (120 k-points, light settings) to 23 s (60 k-points, spin-polarised) on 4 vCPUs (AMD EPYC), summing to 80 s.", "r²SCAN single point, 10 runs (spin-polarised): from 15 s (11 atoms, 240 k-points) to 28 s (22 atoms, 64 k-points, light settings) on 16 vCPUs (AMD EPYC), summing to 3.1 min.", "r²SCAN relaxation (11 atoms, 245 k-points, spin-polarised, 9 steps): 45 s on 16 vCPUs (AMD EPYC).", "r²SCAN single point, 4 runs (spin-polarised, light settings): from 25 s (22 atoms, 64 k-points) to 3.0 min (44 atoms, 32 k-points) on 16 vCPUs (AMD EPYC), summing to 4.7 min.", "r²SCAN single point with band energies, 3 runs (22 atoms, spin-polarised): from 22 s (48 k-points, bands at 14 k-points) to 1.8 min (120 k-points, bands at 135 k-points) on 16 vCPUs (AMD EPYC), summing to 3.0 min.", "r²SCAN+SOC single point with band energies, 2 runs (22 atoms, 48 k-points): 2.7 min (bands at 14 k-points) and 16 min (with a search for the band edges over many further k-points) on 16 vCPUs (AMD EPYC).", "Together these used 8.3 vCPU-hours."]}}